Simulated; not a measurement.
{"material": "amorphous ZrO₂", "defect": "interstitial B", "method": "These results are calculated by density functional theory, in the hybrid HSE06 unless a key names another functional. The film is modelled by 6 periodic cells, with no surface, which were chosen from 12 for a low energy and a wide gap. First the learned potential PET-MAD-S 1.6 quenched them from the melt at about 70 K/ps, with springs to keep hot anions from pairing. r²SCAN then aged each by keeping whichever of over 100 local disturbances lowered it, and r²SCAN+rVV10 relaxed it to zero stress. Plain r²SCAN then relaxed its atoms once more. Each site is a random hollow of a cell. The film only relaxes about the defect, and isn't melted or annealed with it, so an impurity that was there during growth may be bonded otherwise. The search can move the defect by a bond or more, and to another place at each charge. Our plane-wave PAW DFT code relaxed each charge at fixed volume and spin, first in r²SCAN (500 eV) from distorted starts and from the neighbouring charges' structures, and then in HSE06 (450 eV) from the best of those, at Γ. Spin–orbit coupling and zero-point motion are left out. Charged cells have Kumagai and Oba's correction, and vertical levels that of Gake et al., both in our own code, with the film's dielectric constants from perturbation theory in r²SCAN, at Γ in one to three of its cells.", "known_error": "In our tests, mostly on vacancies, H and main-group guests in oxides and nitrides, a site's thermodynamic level in HSE06 moved by 0.05 eV in VASP at the same structures (root mean square), by 0.2 in a cell four times as large, and by 0.2 with 60% more starts, which moved a mean of six sites by 0.1. Most hardly moved, and a few by 1 eV or more. Those starts moved HSE06's vertical levels by 0.4 eV, and formation energies in both HSE06 and r²SCAN by 0.2, apart from two sites in Si₃N₄. Where we compared them, HSE06's gaps of such cells lay from about 1.5 eV under measured ones (SiO₂ and AlN) to about 1 over (Nb₂O₅), so whether a level near an edge is in a real film's gap isn't settled.", "check_against_measurements": "In HSE06, eleven vertical levels in amorphous oxides were 0.9 eV from measured absorption, photoemission and detrapping energies (root mean square), which misses our bar of 0.6, though an absorption also has the attraction that these leave out. The error in a change was 1.2 eV, against 2.1 for predicting none. HSE06's thermodynamic levels in two silicate glasses failed against redox potentials in melts: under 80% of pairs were in order, and changes were worse than predicting none. A melt compensates each charge and these cells don't, and the errors follow the defect's charge, by about 1 eV for each unit.", "definitions": "A level is the Fermi level at which two relaxed charges are equal in energy, whatever barrier lies between them. A vertical level keeps the atoms of its first charge, and has no attraction between electron and hole. Each method's edges are its own highest filled and lowest empty levels of the same cell with nothing added. They can be tail states, and they and the film's own traps can lie on the miscoordinated atoms that a fast quench leaves. U is the level at which a charge gains an electron less that at which it loses one. It is given only at sites where every carrier is on or beside the defect, and the spin on the B changes in both steps with no bond between anions made or broken, so its mean needn't be the difference of the mean levels. A carrier counts as spread if under about half of it lies in a sphere of 15 atoms' volume. So small a cell can't hold a shallow, hydrogen-like state. A state with no unpaired electron is spin-restricted. Each method has its own state of each charge, which is the lowest that it found, except that one with a spread carrier has to be 0.7 eV lower to count, and one with a carrier trapped elsewhere 0.5 eV. Charges that weren't tried can be lower, as the film itself can trap further carriers. A bond is any contact within 0.45 Å of the covalent radii's sum that no third atom bridges at over 80°. Formation energies have the Fermi level at the method's own valence edge, and exchange atoms with α-rhombohedral B. They leave out what the glass itself gained, where undoing the defect shows a gain. If the B held all the change, its formal valence would be the charge. An atom's spin or share is that in its Voronoi cell.", "charges_tried": ["+3", "+2", "+1"], "site": "3 of 6", "place_angstrom": [4.18, 2.98, 8.83], "the_host_cells_atoms_by_number_of_bonds_in_r2scan": {"O": {"2": 2, "3": 44, "4": 26}, "Zr": {"5": 1, "6": 14, "7": 17, "8": 4}}, "structure_before_relaxing_made_from_the_r2scan_host": {"lattice_angstrom": [[10.934, -0.122, 0.162], [-0.114, 11.28, 0.072], [0.161, 0.07, 10.862]], "positions_angstrom": {"O1": [3.13, 9.31, 3.2], "O2": [2.6, 5.38, 9.8], "O3": [5.47, 4.79, 5.38], "O4": [10.8, 6.61, 10.31], "O5": [4.55, 7.03, 3.26], "O6": [2.62, 10.76, 8.12], "O7": [4.6, 0.75, 9.43], "O8": [3.43, 4.46, 2.07], "O9": [6.38, 7.21, 7.99], "O10": [10.29, 1.44, 11.53], "O11": [7.09, 6.42, 3.68], "O12": [6.81, 1.28, 4.74], "O13": [9.45, -0.11, 6.65], "O14": [0.7, 9.49, 3.93], "O15": [7.52, 9.7, 7.96], "O16": [8.4, 7.69, 9.93], "O17": [2.09, 2.19, 8.44], "O18": [2.09, 0.56, 2.9], "O19": [9.95, 2.79, 7.47], "O20": [8.09, 10.7, 4.19], "O21": [4.83, 9.09, 8.9], "O22": [7.8, 10.85, 10.19], "O23": [1.36, 7.56, 6.01], "O24": [4.35, 2.72, 0.36], "O25": [3.5, 4.63, 7.32], "O26": [9.49, 7.07, 3.08], "O27": [10.01, 9.75, 10.71], "O28": [7.24, 2.45, 10.12], "O29": [2.85, 8.97, 0.73], "O30": [9.56, 6.37, 6.43], "O31": [8.59, 5.69, 1.14], "O32": [11.3, 3.45, 9.98], "O33": [6.01, 9.33, 2.89], "O34": [0.92, 5.54, 1.14], "O35": [10.4, 11.09, 2.65], "O36": [4.42, 11.37, 4.52], "O37": [10.81, 5.21, 4.39], "O38": [1.76, 3.09, 3.58], "O39": [4.76, 0.81, 1.92], "O40": [8.69, 3.93, 5.16], "O41": [4.44, 7.04, 6.27], "O42": [0.84, 10.7, 6.16], "O43": [-0.87, 3.77, 2.12], "O44": [10.79, 1.36, 4.8], "O45": [3.03, 5.32, 4.55], "O46": [4.48, 3.01, 3.83], "O47": [6.97, 3.86, 3.37], "O48": [7.43, 1.69, 7.17], "O49": [7.08, 4.29, 7.31], "O50": [3.61, 6.7, 0.73], "O51": [1.58, 7.08, 3.39], "O52": [0.49, 8.33, 1.2], "O53": [8.52, -2.15, 1.88], "O54": [2.6, 1.38, 5.91], "O55": [9.32, 8.7, 5.12], "O56": [7.27, 0.68, 1.59], "O57": [3.28, 9.25, 5.98], "O58": [-0.09, 0.63, 8.6], "O59": [2.0, -0.06, 10.96], "O60": [5.85, 5.12, 1.22], "O61": [8.75, 4.98, 9.45], "O62": [4.89, 2.57, 6.55], "O63": [2.16, 8.43, 9.18], "O64": [5.61, 5.13, 9.49], "O65": [1.75, 2.48, 11.95], "O66": [5.15, 10.12, 0.27], "O67": [11.18, 5.35, 8.0], "O68": [6.61, 9.12, 5.47], "O69": [5.36, 10.92, 7.0], "O70": [6.27, 7.72, 11.27], "O71": [10.48, 8.63, 8.12], "O72": [1.26, 3.57, 6.27], "Zr73": [6.75, 3.14, 5.47], "Zr74": [9.7, 6.71, 8.46], "Zr75": [10.09, 10.6, 4.74], "Zr76": [8.11, 3.04, 8.47], "Zr77": [9.52, 7.8, 0.93], "Zr78": [0.22, 1.96, 2.57], "Zr79": [1.01, 1.56, 10.16], "Zr80": [1.61, 5.07, 3.0], "Zr81": [6.15, 0.06, 3.25], "Zr82": [8.96, -0.27, 1.03], "Zr83": [0.53, 1.47, 6.7], "Zr84": [10.26, 4.59, 0.39], "Zr85": [1.49, 9.95, 1.99], "Zr86": [1.77, 4.26, 8.33], "Zr87": [3.31, 3.48, 5.48], "Zr88": [4.24, 4.82, 10.97], "Zr89": [5.41, 5.53, 7.36], "Zr90": [6.99, 5.89, -0.26], "Zr91": [7.69, 8.39, 3.82], "Zr92": [8.64, 5.02, 3.35], "Zr93": [4.13, 0.97, 7.46], "Zr94": [3.44, 10.21, 9.93], "Zr95": [5.26, 5.06, 3.3], "Zr96": [5.36, 8.72, 6.94], "Zr97": [4.59, 8.38, 1.72], "Zr98": [3.38, 2.28, 2.22], "Zr99": [1.96, 7.23, 10.82], "Zr100": [10.34, 4.45, 6.24], "Zr101": [7.32, 11.15, 6.26], "Zr102": [2.62, 10.86, 4.73], "Zr103": [10.79, 7.36, 4.73], "Zr104": [9.37, 10.25, 8.75], "Zr105": [3.12, 7.51, 4.69], "Zr106": [1.57, 9.12, 7.35], "Zr107": [6.62, 9.15, 9.83], "Zr108": [5.93, 1.19, 10.98], "B109": [4.18, 2.98, 8.83]}}, "gap_in_hse06_ev": 5.15, "gap_in_r2scan_ev": 3.99, "levels": [{"charges": "+3/+2", "above_valence_edge_in_hse06_ev": 4.38, "below_conduction_edge_in_hse06_ev": 0.76, "above_valence_edge_in_r2scan_ev": 3.6, "notes_on_hse06": ["Here a carrier lies mainly on the film's atoms beyond the defect's first neighbours at charge +2, in a trap that the film has anyway or that the defect made."]}, {"charges": "+2/+1", "above_valence_edge_in_hse06_ev": 4.15, "below_conduction_edge_in_hse06_ev": 0.99, "above_valence_edge_in_r2scan_ev": 3.38, "notes_on_hse06": ["Here a carrier lies mainly on the film's atoms beyond the defect's first neighbours at charge +2, in a trap that the film has anyway or that the defect made."]}, {"charges": "+3/+1", "above_valence_edge_in_hse06_ev": 4.27, "below_conduction_edge_in_hse06_ev": 0.88, "above_valence_edge_in_r2scan_ev": 3.49}], "vertical_levels": [{"from_charge": "+1", "to_charge": "+2", "above_valence_edge_in_hse06_ev": 2.13, "below_conduction_edge_in_hse06_ev": 3.01}], "states_in_hse06": [{"charge": "+3", "unpaired_electrons": 0, "lowest_of_the_charges_tried_at_fermi_levels": "below 4.27 eV", "formation_energy_in_r2scan_ev": -8.24, "correction_included_in_hse06_ev": 0.64, "bonds_of_the_added_B": "O at 1.36, O at 1.39, O at 1.39 Å", "unpaired_electrons_tried_in_either_method": [0], "starts": {"HSE06": 1, "r²SCAN": 13}, "largest_force_ev_per_angstrom": 0.022, "relaxed_positions_of_atoms_that_moved_over_0.15_angstrom": {"O7": [4.57, 0.99, 9.35], "O9": [6.49, 7.07, 7.75], "O10": [10.2, 1.97, 11.82], "O12": [7.03, 1.17, 5.05], "O13": [9.57, -0.2, 6.51], "O15": [7.72, 9.55, 8.16], "O16": [8.4, 7.57, 10.13], "O17": [2.66, 2.4, 9.15], "O19": [9.76, 2.8, 7.28], "O20": [8.24, 10.65, 3.66], "O21": [4.94, 8.97, 8.9], "O22": [7.73, 10.81, 10.51], "O24": [4.12, 2.62, 0.08], "O26": [9.54, 6.91, 3.09], "O27": [10.26, 10.91, 10.68], "O28": [7.21, 2.54, 10.28], "O30": [9.6, 6.51, 6.51], "O31": [8.7, 5.34, 1.1], "O32": [11.25, 3.3, 9.86], "O35": [10.59, 11.12, 2.5], "O36": [4.45, 11.47, 4.81], "O37": [10.99, 5.25, 4.65], "O39": [4.9, 0.94, 1.98], "O40": [8.57, 4.14, 5.19], "O42": [0.91, 10.71, 5.98], "O43": [-0.62, 3.89, 2.53], "O44": [10.64, 1.33, 4.7], "O48": [8.0, 0.96, 8.12], "O49": [6.9, 3.83, 7.29], "O52": [0.42, 8.46, 1.07], "O53": [8.62, -2.35, 1.64], "O55": [9.29, 8.7, 4.96], "O56": [7.32, 0.83, 1.78], "O58": [0.17, 0.86, 8.37], "O59": [2.19, 0.04, 10.94], "O61": [8.59, 5.01, 9.23], "O68": [6.69, 9.29, 5.44], "O69": [5.53, 10.8, 7.22], "O71": [10.49, 8.89, 8.31], "O72": [1.21, 3.5, 6.45], "Zr73": [6.67, 3.18, 5.28], "Zr74": [9.71, 6.85, 8.55], "Zr75": [10.11, 10.53, 4.61], "Zr77": [9.61, 7.37, 1.06], "Zr79": [0.77, 1.41, 10.31], "Zr81": [6.18, 0.07, 3.43], "Zr82": [8.9, -0.32, 1.37], "Zr83": [0.4, 1.5, 6.46], "Zr84": [10.34, 4.09, 0.64], "Zr93": [4.2, 0.8, 7.07], "Zr100": [10.27, 4.55, 6.38], "Zr101": [7.43, 11.04, 6.55], "Zr104": [9.37, 10.67, 8.84], "Zr108": [6.23, 1.02, 11.07], "B109": [3.79, 2.05, 9.81]}}, {"charge": "+2", "unpaired_electrons": 1, "carriers": "some trapped elsewhere in the film", "formation_energy_in_r2scan_ev": -4.65, "correction_included_in_hse06_ev": 0.47, "bonds_of_the_added_B": "O at 1.36, O at 1.38, O at 1.39 Å", "atoms_with_most_spin": [{"atom": "Zr102", "spin": 0.39, "from_the_added_atom_angstrom": 6.0, "bonds": "O at 2.04, O at 2.13, O at 2.15, O at 2.17, O at 2.21, O at 2.34, O at 2.36 Å"}, {"atom": "Zr93", "spin": 0.23, "from_the_added_atom_angstrom": 3.5, "bonds": "O at 1.97, O at 1.98, O at 2.12, O at 2.14, O at 2.14, O at 2.84 Å"}], "other_minima": [{"uncorrected_energy_over_this_in_hse06_ev": 0.55, "unpaired_electrons": 1, "carriers": "on or beside the defect"}], "unpaired_electrons_tried_in_either_method": [1], "starts": {"HSE06": 4, "r²SCAN": 27}, "largest_force_ev_per_angstrom": 0.022, "relaxed_positions_of_atoms_that_moved_over_0.15_angstrom": {"O4": [10.85, 6.75, 10.24], "O7": [4.54, 0.96, 9.53], "O9": [6.49, 7.03, 7.74], "O10": [10.19, 1.92, 11.82], "O12": [7.01, 1.13, 5.05], "O13": [9.56, -0.21, 6.51], "O15": [7.75, 9.51, 8.17], "O16": [8.41, 7.54, 10.14], "O17": [2.61, 2.38, 9.2], "O19": [9.73, 2.79, 7.27], "O20": [8.23, 10.63, 3.65], "O21": [4.95, 8.92, 8.92], "O22": [7.74, 10.79, 10.51], "O24": [4.05, 2.71, 0.09], "O26": [9.53, 6.88, 3.1], "O27": [10.26, 10.88, 10.67], "O28": [7.2, 2.54, 10.28], "O30": [9.61, 6.52, 6.51], "O31": [8.71, 5.31, 1.09], "O32": [11.2, 3.29, 9.84], "O34": [0.75, 5.56, 1.15], "O35": [10.59, 11.09, 2.52], "O36": [4.45, 11.44, 4.72], "O37": [10.96, 5.24, 4.66], "O39": [4.91, 0.95, 1.93], "O40": [8.53, 4.14, 5.23], "O42": [0.87, 10.69, 6.0], "O43": [-0.66, 3.85, 2.55], "O44": [10.61, 1.31, 4.69], "O48": [8.0, 0.93, 8.13], "O49": [6.84, 3.76, 7.3], "O50": [3.48, 6.71, 0.82], "O52": [0.43, 8.45, 1.09], "O53": [8.63, -2.38, 1.64], "O54": [2.42, 1.46, 5.78], "O55": [9.28, 8.68, 4.96], "O56": [7.34, 0.81, 1.77], "O58": [0.17, 0.85, 8.35], "O59": [2.17, 0.04, 10.93], "O61": [8.56, 5.01, 9.2], "O62": [4.82, 2.43, 6.36], "O65": [1.67, 2.63, 11.96], "O68": [6.7, 9.25, 5.45], "O69": [5.56, 10.74, 7.28], "O71": [10.51, 8.88, 8.3], "O72": [1.18, 3.51, 6.47], "Zr73": [6.63, 3.14, 5.28], "Zr74": [9.72, 6.87, 8.55], "Zr75": [10.09, 10.51, 4.61], "Zr77": [9.64, 7.34, 1.07], "Zr79": [0.77, 1.4, 10.29], "Zr82": [8.92, -0.34, 1.36], "Zr83": [0.38, 1.5, 6.45], "Zr84": [10.36, 4.04, 0.67], "Zr88": [4.17, 4.97, 10.98], "Zr90": [7.02, 5.73, -0.26], "Zr93": [4.15, 0.6, 6.71], "Zr96": [5.44, 8.56, 6.94], "Zr100": [10.25, 4.55, 6.39], "Zr101": [7.41, 11.0, 6.56], "Zr102": [2.52, 10.76, 4.62], "Zr104": [9.38, 10.65, 8.83], "Zr107": [6.71, 9.05, 9.94], "Zr108": [6.24, 0.99, 11.04], "B109": [3.75, 2.05, 9.86]}}, {"charge": "+1", "unpaired_electrons": 0, "carriers": "on or beside the defect", "lowest_of_the_charges_tried_at_fermi_levels": "above 4.27 eV", "formation_energy_in_r2scan_ev": -1.27, "correction_included_in_hse06_ev": 0.14, "bonds_of_the_added_B": "O at 1.45, O at 1.49, O at 1.49, Zr at 2.46 Å", "unpaired_electrons_tried_in_either_method": [0, 2], "starts": {"HSE06": 2, "r²SCAN": 40}, "largest_force_ev_per_angstrom": 0.036, "relaxed_positions_of_atoms_that_moved_over_0.15_angstrom": {"O2": [2.64, 5.52, 9.73], "O6": [2.6, 10.9, 8.21], "O7": [4.72, 1.01, 9.4], "O9": [6.23, 7.33, 8.07], "O17": [2.77, 2.4, 8.89], "O21": [4.8, 9.33, 8.89], "O24": [3.99, 2.72, 0.05], "O27": [9.89, 9.66, 10.66], "O36": [4.37, 11.47, 4.38], "O39": [5.0, 1.07, 1.8], "O56": [7.46, 0.65, 1.68], "O59": [1.61, -0.35, 11.01], "O72": [1.27, 3.45, 6.42], "Zr79": [1.19, 1.48, 10.22], "Zr82": [9.09, -0.35, 1.07], "Zr83": [0.39, 1.43, 6.58], "Zr94": [3.35, 10.45, 10.06], "Zr108": [6.35, 0.98, 10.96], "B109": [3.61, 1.82, 9.98]}}]}